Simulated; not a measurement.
{"formula": "Ca3IrO6", "space_group": "P2_1/c", "property": "shifts of the vibrations at Γ with pressure", "method": {"name": "harmonic modes at Γ, from force constants by displacements in r²SCAN, in cells with 2% less and more volume, with the shape and atoms relaxed, in the same magnetic order", "program": "The DFT code, with our own scripts for the modes and their slopes", "known_error": "We haven't tested a magnet's slopes against measurement, but in 14 insulators without moments, half of 62 measured slopes, all under 10 cm⁻¹ per GPa, were met within 0.4."}, "notes": ["A Grüneisen parameter is −d ln ν/d ln V, and a slope is that times the frequency over the bulk modulus, both at zero pressure and 0 K.", "In our tests, two codes' Grüneisen parameters differed by up to 0.15 for lines above 170 cm⁻¹, and mostly by up to 0.4 for those from 90 to 150, and none under 90 was compared. For a line near 90 cm⁻¹ that pressure softens fast, they were −5.9 and −4.4.", "Polar modes are taken at their transverse frequencies.", "The magnetic order lowers the symmetry, and so splits some lines. Their means are given.", "The cell's angles change too, so the axes' changes needn't add up to the volume's.", "The values leave out spin–orbit coupling.", "The remaining notes are on the crystal's structure and ground state.", "The magnetic orders were compared without spin–orbit coupling, which is strong on Ir, and can change which is lowest.", "r²SCAN can choose the wrong magnetic order, or give one to a crystal that really has none."], "caution": "The crystal's structure or ground state is in some doubt; see the notes after the results.", "values": {"highest_mode_slope_cm-1_per_GPa": 5.1, "highest_mode_gruneisen_parameter": 0.89, "least_gruneisen_parameter_of_modes_from_50_cm-1": 0.1, "modes": [{"frequency_cm-1": 83, "symmetry": "Au", "allowed_in": "infrared", "gruneisen_parameter": 0.1, "slope_cm-1_per_GPa": 0.0, "kinetic_energy_and_motion": "Ir 57%, O 25%, Ca 18%; shifts IrO₆ groups"}, {"frequency_cm-1": 94, "symmetry": "Bu", "allowed_in": "infrared", "gruneisen_parameter": 1.8, "slope_cm-1_per_GPa": 1.3, "kinetic_energy_and_motion": "Ir 58%, O 27%; shifts IrO₆ groups"}, {"frequency_cm-1": 119, "symmetry": "Au", "allowed_in": "infrared", "gruneisen_parameter": 0.2, "slope_cm-1_per_GPa": 0.2, "kinetic_energy_and_motion": "Ir 68%, Ca 16%, O 16%; shifts IrO₆ groups"}, {"frequency_cm-1": 121, "symmetry": "Ag", "allowed_in": "Raman", "gruneisen_parameter": 3.7, "slope_cm-1_per_GPa": 3.5, "kinetic_energy_and_motion": "Ca 60%, O 40%"}, {"frequency_cm-1": 131, "symmetry": "Bg", "allowed_in": "Raman", "gruneisen_parameter": 1.8, "slope_cm-1_per_GPa": 1.8, "kinetic_energy_and_motion": "O 64%, Ca 36%; turns IrO₆ groups"}, {"frequency_cm-1": 142, "symmetry": "Au", "allowed_in": "infrared", "gruneisen_parameter": 1.9, "slope_cm-1_per_GPa": 2.1, "kinetic_energy_and_motion": "Ca 87%"}, {"frequency_cm-1": 144, "symmetry": "Ag", "allowed_in": "Raman", "gruneisen_parameter": 2.8, "slope_cm-1_per_GPa": 3.1, "kinetic_energy_and_motion": "O 73%, Ca 27%; turns IrO₆ groups"}, {"frequency_cm-1": 155, "symmetry": "Bu", "allowed_in": "infrared", "gruneisen_parameter": 2.5, "slope_cm-1_per_GPa": 3.0, "kinetic_energy_and_motion": "Ca 68%, Ir 18%"}, {"frequency_cm-1": 164, "symmetry": "Bu", "allowed_in": "infrared", "gruneisen_parameter": 1.5, "slope_cm-1_per_GPa": 1.9, "kinetic_energy_and_motion": "Ca 84%"}, {"frequency_cm-1": 167, "symmetry": "Au", "allowed_in": "infrared", "gruneisen_parameter": 1.8, "slope_cm-1_per_GPa": 2.3, "kinetic_energy_and_motion": "Ca 83%"}, {"frequency_cm-1": 178, "symmetry": "Bg", "allowed_in": "Raman", "gruneisen_parameter": 1.46, "slope_cm-1_per_GPa": 2.0, "kinetic_energy_and_motion": "Ca 78%, O 22%"}, {"frequency_cm-1": 188, "symmetry": "Ag", "allowed_in": "Raman", "gruneisen_parameter": 1.47, "slope_cm-1_per_GPa": 2.1, "kinetic_energy_and_motion": "Ca 93%"}, {"frequency_cm-1": 195, "symmetry": "Bu", "allowed_in": "infrared", "gruneisen_parameter": 1.74, "slope_cm-1_per_GPa": 2.6, "kinetic_energy_and_motion": "Ca 66%, O 17%, Ir 17%"}, {"frequency_cm-1": 204, "symmetry": "Bg", "allowed_in": "Raman", "gruneisen_parameter": 1.65, "slope_cm-1_per_GPa": 2.6, "kinetic_energy_and_motion": "O 69%, Ca 31%; turns IrO₆ groups"}, {"frequency_cm-1": 212, "symmetry": "Au", "allowed_in": "infrared", "gruneisen_parameter": 1.88, "slope_cm-1_per_GPa": 3.1, "kinetic_energy_and_motion": "Ca 70%, O 20%"}, {"frequency_cm-1": 215, "symmetry": "Bg", "allowed_in": "Raman", "gruneisen_parameter": 2.09, "slope_cm-1_per_GPa": 3.5, "kinetic_energy_and_motion": "Ca 58%, O 42%"}, {"frequency_cm-1": 217, "symmetry": "Au", "allowed_in": "infrared", "gruneisen_parameter": 1.57, "slope_cm-1_per_GPa": 2.6, "kinetic_energy_and_motion": "Ca 73%, Ir 19%"}, {"frequency_cm-1": 240, "symmetry": "Ag", "allowed_in": "Raman", "gruneisen_parameter": 1.5, "slope_cm-1_per_GPa": 2.8, "kinetic_energy_and_motion": "O 72%, Ca 28%; turns IrO₆ groups"}, {"frequency_cm-1": 241, "symmetry": "Bu", "allowed_in": "infrared", "gruneisen_parameter": 1.95, "slope_cm-1_per_GPa": 3.6, "kinetic_energy_and_motion": "Ca 85%"}, {"frequency_cm-1": 245, "symmetry": "Au", "allowed_in": "infrared", "gruneisen_parameter": 0.5, "slope_cm-1_per_GPa": 0.9, "kinetic_energy_and_motion": "O 81%; bends IrO₆ groups"}, {"frequency_cm-1": 246, "symmetry": "Ag", "allowed_in": "Raman", "gruneisen_parameter": 1.83, "slope_cm-1_per_GPa": 3.5, "kinetic_energy_and_motion": "Ca 71%, O 29%"}, {"frequency_cm-1": 254, "symmetry": "Bg", "allowed_in": "Raman", "gruneisen_parameter": 1.62, "slope_cm-1_per_GPa": 3.2, "kinetic_energy_and_motion": "Ca 53%, O 47%"}, {"frequency_cm-1": 263, "symmetry": "Bu", "allowed_in": "infrared", "gruneisen_parameter": 1.16, "slope_cm-1_per_GPa": 2.4, "kinetic_energy_and_motion": "Ca 78%, O 17%"}, {"frequency_cm-1": 279, "symmetry": "Au", "allowed_in": "infrared", "gruneisen_parameter": 1.32, "slope_cm-1_per_GPa": 2.8, "kinetic_energy_and_motion": "Ca 73%, O 20%"}, {"frequency_cm-1": 280, "symmetry": "Bg", "allowed_in": "Raman", "gruneisen_parameter": 2.03, "slope_cm-1_per_GPa": 4.4, "kinetic_energy_and_motion": "O 68%, Ca 32%; turns IrO₆ groups"}, {"frequency_cm-1": 285, "symmetry": "Bu", "allowed_in": "infrared", "gruneisen_parameter": 1.09, "slope_cm-1_per_GPa": 2.4, "kinetic_energy_and_motion": "Ca 50%, O 39%"}, {"frequency_cm-1": 289, "symmetry": "Ag", "allowed_in": "Raman", "gruneisen_parameter": 1.51, "slope_cm-1_per_GPa": 3.4, "kinetic_energy_and_motion": "O 86%; turns IrO₆ groups"}, {"frequency_cm-1": 291, "symmetry": "Au", "allowed_in": "infrared", "gruneisen_parameter": 1.89, "slope_cm-1_per_GPa": 4.2, "kinetic_energy_and_motion": "Ca 63%, O 34%"}, {"frequency_cm-1": 297, "symmetry": "Bu", "allowed_in": "infrared", "gruneisen_parameter": 0.78, "slope_cm-1_per_GPa": 1.8, "kinetic_energy_and_motion": "O 75%, Ca 17%; bends IrO₆ groups"}, {"frequency_cm-1": 309, "symmetry": "Au", "allowed_in": "infrared", "gruneisen_parameter": 1.0, "slope_cm-1_per_GPa": 2.4, "kinetic_energy_and_motion": "O 76%, Ca 18%; bends IrO₆ groups"}, {"frequency_cm-1": 319, "symmetry": "Bu", "allowed_in": "infrared", "gruneisen_parameter": 0.9, "slope_cm-1_per_GPa": 2.2, "kinetic_energy_and_motion": "O 64%, Ca 19%, Ir 17%; bends IrO₆ groups"}, {"frequency_cm-1": 339, "symmetry": "Au", "allowed_in": "infrared", "gruneisen_parameter": 1.62, "slope_cm-1_per_GPa": 4.2, "kinetic_energy_and_motion": "O 72%, Ca 19%; bends IrO₆ groups"}, {"frequency_cm-1": 365, "symmetry": "Bu", "allowed_in": "infrared", "gruneisen_parameter": 1.52, "slope_cm-1_per_GPa": 4.3, "kinetic_energy_and_motion": "O 57%, Ca 34%; bends IrO₆ groups"}, {"frequency_cm-1": 365, "symmetry": "Au", "allowed_in": "infrared", "gruneisen_parameter": 1.17, "slope_cm-1_per_GPa": 3.3, "kinetic_energy_and_motion": "O 73%; bends IrO₆ groups"}, {"frequency_cm-1": 373, "symmetry": "Bu", "allowed_in": "infrared", "gruneisen_parameter": 1.31, "slope_cm-1_per_GPa": 3.8, "kinetic_energy_and_motion": "O 82%; bends IrO₆ groups"}, {"frequency_cm-1": 379, "symmetry": "Ag", "allowed_in": "Raman", "gruneisen_parameter": 1.09, "slope_cm-1_per_GPa": 3.2, "kinetic_energy_and_motion": "O 95%; bends IrO₆ groups"}, {"frequency_cm-1": 392, "symmetry": "Bg", "allowed_in": "Raman", "gruneisen_parameter": 0.91, "slope_cm-1_per_GPa": 2.7, "kinetic_energy_and_motion": "O 94%; bends IrO₆ groups"}, {"frequency_cm-1": 393, "symmetry": "Bu", "allowed_in": "infrared", "gruneisen_parameter": 1.4, "slope_cm-1_per_GPa": 4.2, "kinetic_energy_and_motion": "O 76%; bends IrO₆ groups"}, {"frequency_cm-1": 411, "symmetry": "Ag", "allowed_in": "Raman", "gruneisen_parameter": 1.0, "slope_cm-1_per_GPa": 3.2, "kinetic_energy_and_motion": "O 100%; bends IrO₆ groups"}, {"frequency_cm-1": 417, "symmetry": "Au", "allowed_in": "infrared", "gruneisen_parameter": 1.31, "slope_cm-1_per_GPa": 4.2, "kinetic_energy_and_motion": "O 79%; bends IrO₆ groups"}, {"frequency_cm-1": 424, "symmetry": "Ag", "allowed_in": "Raman", "gruneisen_parameter": 1.05, "slope_cm-1_per_GPa": 3.4, "kinetic_energy_and_motion": "O 99%; bends IrO₆ groups"}, {"frequency_cm-1": 431, "symmetry": "Bg", "allowed_in": "Raman", "gruneisen_parameter": 1.19, "slope_cm-1_per_GPa": 4.0, "kinetic_energy_and_motion": "O 97%; bends IrO₆ groups"}, {"frequency_cm-1": 434, "symmetry": "Bu", "allowed_in": "infrared", "gruneisen_parameter": 1.1, "slope_cm-1_per_GPa": 3.7, "kinetic_energy_and_motion": "O 91%; bends IrO₆ groups"}, {"frequency_cm-1": 439, "symmetry": "Au", "allowed_in": "infrared", "gruneisen_parameter": 1.2, "slope_cm-1_per_GPa": 4.1, "kinetic_energy_and_motion": "O 86%; bends IrO₆ groups"}, {"frequency_cm-1": 448, "symmetry": "Bg", "allowed_in": "Raman", "gruneisen_parameter": 0.94, "slope_cm-1_per_GPa": 3.2, "kinetic_energy_and_motion": "O 99%; bends IrO₆ groups"}, {"frequency_cm-1": 562, "symmetry": "Ag", "allowed_in": "Raman", "gruneisen_parameter": 1.57, "slope_cm-1_per_GPa": 6.8, "kinetic_energy_and_motion": "O 100%; stretches Ir–O antisymmetrically"}, {"frequency_cm-1": 563, "symmetry": "Bu", "allowed_in": "infrared", "gruneisen_parameter": 1.38, "slope_cm-1_per_GPa": 6.0, "kinetic_energy_and_motion": "O 94%; stretches Ir–O antisymmetrically"}, {"frequency_cm-1": 570, "symmetry": "Au", "allowed_in": "infrared", "gruneisen_parameter": 1.26, "slope_cm-1_per_GPa": 5.6, "kinetic_energy_and_motion": "O 93%; stretches Ir–O antisymmetrically"}, {"frequency_cm-1": 579, "symmetry": "Bu", "allowed_in": "infrared", "gruneisen_parameter": 1.27, "slope_cm-1_per_GPa": 5.7, "kinetic_energy_and_motion": "O 93%; stretches Ir–O antisymmetrically"}, {"frequency_cm-1": 587, "symmetry": "Bg", "allowed_in": "Raman", "gruneisen_parameter": 1.36, "slope_cm-1_per_GPa": 6.2, "kinetic_energy_and_motion": "O 100%; stretches Ir–O antisymmetrically"}, {"frequency_cm-1": 591, "symmetry": "Ag", "allowed_in": "Raman", "gruneisen_parameter": 1.35, "slope_cm-1_per_GPa": 6.2, "kinetic_energy_and_motion": "O 100%; stretches Ir–O antisymmetrically"}, {"frequency_cm-1": 605, "symmetry": "Au", "allowed_in": "infrared", "gruneisen_parameter": 1.16, "slope_cm-1_per_GPa": 5.4, "kinetic_energy_and_motion": "O 90%; stretches Ir–O antisymmetrically"}, {"frequency_cm-1": 614, "symmetry": "Bu", "allowed_in": "infrared", "gruneisen_parameter": 1.02, "slope_cm-1_per_GPa": 4.8, "kinetic_energy_and_motion": "O 91%; stretches Ir–O antisymmetrically"}, {"frequency_cm-1": 629, "symmetry": "Au", "allowed_in": "infrared", "gruneisen_parameter": 0.98, "slope_cm-1_per_GPa": 4.8, "kinetic_energy_and_motion": "O 90%; stretches Ir–O antisymmetrically"}, {"frequency_cm-1": 651, "symmetry": "Bg", "allowed_in": "Raman", "gruneisen_parameter": 1.22, "slope_cm-1_per_GPa": 6.1, "kinetic_energy_and_motion": "O 98%; stretches Ir–O antisymmetrically"}, {"frequency_cm-1": 728, "symmetry": "Bg", "allowed_in": "Raman", "gruneisen_parameter": 0.84, "slope_cm-1_per_GPa": 4.7, "kinetic_energy_and_motion": "O 100%; stretches Ir–O symmetrically"}, {"frequency_cm-1": 742, "symmetry": "Ag", "allowed_in": "Raman", "gruneisen_parameter": 0.89, "slope_cm-1_per_GPa": 5.1, "kinetic_energy_and_motion": "O 100%; stretches Ir–O symmetrically"}], "bulk_modulus_GPa": 129, "percent_change_of_axes_for_1_percent_of_volume": {"a": 0.35, "b": 0.26, "c": 0.35}}, "structure": {"cell": {"a": 5.518, "b": 5.807, "c": 9.688, "beta": 124.67}, "sites": [["Ca", "2a", 0, 0, 0], ["Ca", "4e", 0.2636, 0.0617, 0.7456], ["Ir", "2d", 0.5, 0, 0.5], ["O", "4e", 0.1586, 0.0515, 0.2738], ["O", "4e", 0.2679, 0.6779, 0.0519], ["O", "4e", 0.4003, 0.2235, 0.0694]], "relaxed_in": "r²SCAN", "starting_structure": "a calculated one from the Open Quantum Materials Database"}, "ground_state": {"method": "r²SCAN", "program": "dft", "energy_above_hull_meV_per_atom": 0, "magnetic_order": "antiferromagnetic"}, "notes_on_the_results": {"notes": ["A separate calculation of its harmonic spectrum, by frozen waves, found no imaginary mode at its own wavevectors.", "The remaining notes are on the crystal's structure and ground state.", "Without a U, the gap in r²SCAN of a compound with moments on an open d shell can be several times too narrow."]}, "run_times": {"this_property": ["r²SCAN relaxation in a fixed cell, 9 runs (40 atoms, 90 k-points, spin-polarised): from 52 s (2 steps) to 1.8 min (4 steps) on 16 vCPUs (AMD EPYC), summing to 12 min.", "r²SCAN finite-difference Γ-point phonons with their ground state, 3 runs (40 atoms, 90 k-points, spin-polarised): 46 to 78 min each on 16 vCPUs, summing to 3.3 h.", "Together these used 56 vCPU-hours."]}}